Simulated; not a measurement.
{"formula": "K2NbI2Br4", "space_group": "C2/m", "property": "refractive index and optical absorption", "method": {"name": "r²SCAN+rVV10 by independent particles, moved to HSE06's gap, without excitons, local fields, phonons or spin–orbit coupling", "program": "dft", "known_error": "We have no test on magnets, and in our tests on 54 other crystals with direct gaps over 1.2 eV, it missed the refractive index measured below the gap by 3% on average."}, "notes": ["Spin–orbit coupling, which is left out, may change the gap and this spectrum.", "The onsets share the error of HSE06's gap. In our one test on a magnet of a 4d or 5d metal HSE06's gap was about 2 eV wider than the measured one, and in 44 magnetic insulators of 3d metals it missed by 0.7 eV on average.", "The remaining notes are on the crystal's structure and ground state.", "Without a U, the gap in r²SCAN+rVV10 of a compound with moments on an open d shell can be several times too narrow.", "r²SCAN+rVV10 can choose the wrong magnetic order, or give one to a crystal that really has none."], "caution": "Some of these results are doubtful; see the notes after them.", "structure": {"cell": {"a": 9.954, "b": 11.053, "c": 7.465, "beta": 131.95}, "sites": [["K", "4g", 0, 0.2261, 0], ["Nb", "2c", 0, 0, 0.5], ["I", "4i", 0.297, 0, 0.9998], ["Br", "4h", 0, 0.2356, 0.5], ["Br", "4i", 0.213, 0, 0.4227]], "relaxed_in": "r²SCAN+rVV10", "starting_structure": "a calculated one, made by putting other elements into a structure from the Materials Project or the Crystallography Open Database and relaxing it with the learned potential PET-OMat"}, "values": {"refractive_index_at_long_wavelengths": 2.08, "electronic_permittivity": 4.32, "refractive_index_at_589_nm": 2.27, "refractive_index_at_589_nm_by_polarisation": {"along b": 2.09, "at 18° from c": 2.27, "at 60° from a": 2.42}, "birefringence_at_long_wavelengths": 0.167, "birefringence_at_589_nm": 0.333, "abbe_number": null, "onset_of_direct_absorption_at_1_per_μm_eV": 1.64, "onset_above_band_gap_eV": 0.12, "onset_of_direct_absorption_at_10_per_μm_eV": 2.7, "direct_absorption_at_589_nm_per_μm": 0.27, "efficiency_of_an_ideal_solar_cell_0.5_μm_thick_by_direct_absorption_percent": 13.5}, "ground_state": {"method": "r²SCAN+rVV10", "program": "dft", "energy_above_hull_meV_per_atom": 12, "magnetic_order": "antiferromagnetic"}, "notes_on_the_results": {"notes": ["Every transition is moved up by 1.02 eV, which makes the least direct gap 1.55 eV, as in HSE06. The band gap in HSE06 is 1.53 eV, and without phonons nothing is absorbed between the two.", "The transition across r²SCAN+rVV10's least direct gap is forbidden or nearly so: its Kane energy 2|p|²/m is under 0.01 eV. The first transition at that point whose mean Kane energy is 1 eV or more lies 2.16 eV higher.", "Some polarisation reaches 1 per μm at 1.62 eV, and each has done so by 2.20 eV. But they don't all reach it at once until 2.86 eV.", "Up to 9 eV, the mean ε₂, smoothed by 0.1 eV, has peaks of 3.5 at 2.8 eV, 2.7 at 4.3 eV and 3.7 at 5.6 eV.", "Light of 589 nm lies above the direct gap, so the index there is the real part of a complex one, which we haven't tested and which can change fast with the wavelength. The mean index rises by 0.3460 from 656 to 486 nm, for an Abbe number of 3.7, which doesn't count, since the crystal absorbs at or near those wavelengths.", "Sunlight (AM1.5G) offers 28.2 mA/cm² above the band gap of 1.53 eV, of which a film 500 nm thick on a mirror, with no reflection at its front, absorbs 12.2. With only the radiative loss of a perfect absorber with that gap, a film's efficiency would be 13.5%. That is as uncertain as the absorption near the edge.", "The shift exceeds the gap that it corrects, so the strength of the absorption near the edge is uncertain. Where that absorption is strong, the index is uncertain too, even at long wavelengths. In a magnet one shift for all transitions is crude, and those within an ion's own shell, which colour many such crystals, are missing. If p, d or f levels of I form a band edge, spin–orbit coupling mixes them, which can brighten a weak or forbidden transition, though not one that parity forbids, and can shrink the spread between polarisations."]}, "run_times": {"this_property": ["HSE06 single point with band energies (18 atoms, 16 k-points, bands at 5 k-points, spin-polarised): 59 s on 32 vCPUs (Intel Xeon).", "r²SCAN+rVV10 single point with independent-particle optics (18 atoms, 64 k-points, 208 bands, k·p interpolation between the k-points, spin-polarised): 2.8 min on 16 vCPUs (Intel Xeon).", "r²SCAN+rVV10 single point with independent-particle optics (18 atoms, 64 k-points, 1 k-point for the optics, 40 empty bands, spin-polarised): 1.9 min on 16 vCPUs (Intel Xeon).", "Together these used 1.8 vCPU-hours."]}}